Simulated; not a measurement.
{"material": "amorphous SiO₂/largely crystalline HfO₂ with an oxide layer of 75% Zr and 25% Al", "family": "dipole layers between amorphous silica and largely crystalline hafnia", "design": {"dopant": "Zr", "codopant": "Al", "share": 25}, "added_cations_1e14_per_cm2": {"Al": 1.81, "Zr": 5.44}, "method": "Learned potentials made this structure. NEP89 quenched the two films, and PET-MAD relaxed them, and then, with every mass set to 25 u, melted the middle of the stack at 5000 K, held it at 3200 K for 4.5 ps, cooled it to 1400 K in 9 ps and then to 100 K, and relaxed it. r²SCAN at 500 eV (PAW, Γ point, dipole correction) then relaxed it for up to 12 steps, towards 0.12 eV/Å. Atoms tagged 0 stayed where the potentials put them, and those tagged 2 moved as one body. The undoped stacks' and crystalline oxides' values were calculated beforehand in the DFT code, with the same PAW files. A threshold shift is the vacuum step of a blank, which is the same stack with a layer of HfO₂, less this stack's.", "check_against_measurements": "This method missed its check: for six elements, differences between mean shifts were 0.32 V off, where 0.25 was allowed and predicting no change gives 0.44. That supports a large change's direction, and not its size. The other quantities are unchecked. Measured with Al alone, in other stacks: +40 mV for each 10¹⁴/cm² (Suarez-Segovia et al., IEEE Electron Device Letters), and +0.12 V for 0.56 nm of its oxide (Zheng et al., IEEE Transactions on Electron Devices, 2022). No measured shift was compared for Zr.", "limits": "There is no silicon channel, gate metal or fixed charge, and the layer was put at the interface by hand. The potentials have no explicit long-range electrostatics. PET-MAD's energies favour large dipoles more than r²SCAN's do, so it probably exaggerates differences between layers. The slab's free faces can set its gap. The melt's height is fixed by an assumed volume for each oxide, which the added thickness mostly repeats.", "note": "This is one small glass. Its step scatters from glass to glass by 0.6 to 1.2 V, depending on the layer, so only the mean of many is a prediction. A state's shares are as the DFT code divides it among the atoms, and another division would give other shares.", "zero_of_the_shifts": "The blank only adds HfO₂ to HfO₂, which should shift nothing, yet its vacuum step lies 0.26 ± 0.05 V from that of the stack with no layer, for an unknown cause. So the zero of these shifts is unsure by about that much, and those from the blank were mostly more negative than the measured ones. This layer's mean shift is negative from the blank and positive from the stack with no layer, so the calculation doesn't show which way it moves a threshold.", "threshold_shift_of_all_cells_V": {"mean": -0.049, "standard_error": 0.066, "cells": 128, "mean_from_the_stack_with_no_layer": 0.216}, "r2SCAN": {"vacuum_step_hafnia_less_silica_eV": -1.467, "slab_gap_eV": 3.847, "highest_filled_state_shares": {"O": 0.95, "Si": 0.0, "Hf": 0.05, "Al": 0.0, "Zr": 0.0}, "lowest_empty_state_shares": {"O": 0.39, "Si": 0.01, "Hf": 0.11, "Al": 0.0, "Zr": 0.49}, "threshold_shift_V": 0.441, "largest_force_left_eV_per_angstrom": 0.498, "dopants": {"Al": {"effective_coordination_number": 3.98, "oxygen_bond_angstrom": 1.744, "share_of_its_oxygens_on_Si": 0.5, "share_of_its_oxygens_on_Hf": 0.5}, "Zr": {"effective_coordination_number": 5.21, "oxygen_bond_angstrom": 2.071, "share_of_its_oxygens_on_Si": 0.17, "share_of_its_oxygens_on_Hf": 0.75}}, "Si_O_Si_bridges": 43, "oxygens_on_one_Si": 10, "O_O_bonds": 0}, "structure_from_the_learned_potentials": {"cell_angstrom": [10.5, 10.5, 29.0], "elements": "O Si O Si O O O O O O Si O Si O O O O Si O Si O O O Si O O Si O O O O Si Si Si O O Si O Si O O O O O O O Si Si Si O Si O Si Si O Si O O O O Si O Si Si O O O O O O Si O O Hf O O O O O O O Hf O O Hf O O Hf Hf Hf Hf O O O O O Hf O O O O O Hf O Hf Hf Hf O Hf O Hf Hf O O O Hf O Hf Hf O O O O Hf O O O O O O Hf O O Hf O O Hf O O Hf Hf O O O Al O O O O O Zr O Zr O O O Zr Zr Zr O O O O O Zr Al O", "tags": "10001100010110110101101110011001111100011100111000100111100001000000010011211212221112221112221121211221212112211211211221221222211222112112221111111111111111111111111", "positions_angstrom": [[2.527, 4.97, 11.3], [8.499, 0.38, 6.409], [6.005, 5.307, 8.001], [9.253, 5.872, 6.944], [6.942, 1.741, 12.163], [6.698, 3.572, 10.084], [2.183, 1.842, 8.19], [8.112, 10.235, 7.852], [0.698, 2.908, 6.27], [5.746, 9.44, 9.553], [9.8, 2.844, 7.117], [1.039, 3.822, 9.494], [1.019, 2.235, 9.252], [5.594, 0.103, 7.383], [5.312, 7.126, 13.875], [8.891, 2.858, 10.934], [1.512, 9.627, 7.858], [10.215, 8.958, 11.669], [10.091, 1.973, 8.453], [9.482, 6.718, 9.812], [4.317, 4.219, 9.604], [7.318, 10.379, 5.397], [7.078, 1.082, 9.611], [4.412, 7.098, 12.511], [9.351, 10.301, 11.982], [7.854, 5.862, 6.112], [1.434, 7.113, 6.095], [1.91, 0.581, 13.061], [3.168, 8.38, 9.709], [1.994, 0.681, 5.829], [9.397, 4.352, 7.483], [2.175, 0.094, 14.612], [2.017, 0.27, 11.437], [4.033, 4.46, 11.174], [1.134, 9.48, 11.056], [8.994, 1.608, 14.523], [5.011, 2.874, 6.194], [5.503, 6.865, 5.894], [4.252, 7.87, 5.902], [9.347, 8.152, 10.544], [8.329, 3.381, 16.328], [1.346, 1.514, 10.651], [9.069, 6.907, 8.208], [4.816, 9.271, 5.186], [0.543, 6.289, 10.012], [4.93, 8.361, 11.661], [9.032, 4.346, 11.642], [2.5, 8.381, 8.25], [2.096, 2.129, 6.585], [8.59, 2.023, 6.387], [4.383, 9.212, 10.424], [5.71, 4.23, 5.613], [5.738, 3.947, 8.878], [1.082, 4.914, 10.676], [8.268, 4.274, 13.065], [7.407, 2.237, 10.661], [0.112, 4.53, 11.919], [1.685, 7.072, 7.714], [0.053, 6.23, 5.976], [9.991, 10.393, 6.103], [1.025, 9.971, 6.328], [8.614, 5.565, 10.606], [6.66, 10.376, 8.565], [6.28, 5.552, 6.4], [3.852, 8.416, 7.369], [5.303, 1.534, 5.312], [3.381, 3.003, 6.16], [5.571, 2.79, 7.739], [1.128, 8.597, 5.5], [3.584, 0.043, 10.996], [5.718, 0.02, 5.76], [2.946, 6.941, 5.409], [3.209, 0.307, 17.824], [6.759, 8.288, 15.219], [6.362, 9.214, 21.994], [6.182, 1.515, 14.77], [7.188, 9.232, 13.584], [6.359, 3.968, 21.996], [8.15, 5.346, 20.108], [8.112, 3.641, 23.806], [8.112, 8.893, 23.807], [4.61, 5.082, 22.289], [5.712, 4.112, 14.336], [1.222, 0.119, 19.778], [9.878, 1.527, 19.719], [9.86, 9.216, 21.991], [1.118, 1.199, 23.754], [8.11, 10.33, 22.281], [3.0, 1.381, 19.688], [2.198, 4.954, 15.713], [4.373, 4.09, 18.317], [9.864, 1.241, 21.8], [4.612, 1.199, 23.753], [2.858, 3.969, 21.996], [10.224, 8.508, 18.671], [9.983, 2.894, 18.198], [4.612, 10.329, 22.282], [5.091, 9.114, 16.087], [1.109, 3.639, 23.814], [1.006, 2.644, 20.147], [8.122, 9.037, 16.394], [6.361, 6.492, 21.804], [2.86, 7.745, 23.386], [4.136, 5.937, 15.969], [2.86, 2.492, 23.381], [4.966, 0.804, 16.576], [9.861, 2.495, 23.382], [2.692, 2.892, 18.41], [8.365, 9.402, 18.283], [1.106, 8.892, 23.808], [1.111, 5.08, 22.288], [9.772, 6.73, 19.653], [6.954, 6.383, 15.671], [2.863, 1.246, 21.794], [8.199, 0.051, 20.089], [1.082, 4.144, 18.687], [4.607, 3.639, 23.81], [3.942, 7.703, 16.98], [8.007, 0.397, 13.199], [9.864, 3.964, 21.995], [8.104, 1.202, 23.751], [0.887, 5.48, 20.143], [1.117, 6.452, 23.758], [1.11, 10.332, 22.281], [7.866, 7.742, 19.293], [2.865, 6.495, 21.802], [2.859, 9.22, 21.999], [9.86, 6.491, 21.804], [8.113, 6.451, 23.759], [5.086, 7.531, 18.494], [6.328, 1.217, 19.732], [6.359, 1.242, 21.795], [4.612, 8.889, 23.807], [6.362, 7.743, 23.386], [2.62, 5.219, 17.756], [6.346, 4.906, 18.144], [9.861, 7.748, 23.383], [4.883, 2.744, 16.836], [4.622, 0.116, 20.2], [6.359, 2.494, 23.379], [8.113, 5.081, 22.286], [4.611, 6.449, 23.763], [3.587, 0.873, 14.947], [9.826, 5.447, 18.112], [1.54, 7.668, 13.816], [4.286, 3.069, 11.975], [2.86, 7.194, 12.803], [4.855, 2.559, 19.582], [4.661, 5.194, 20.1], [4.879, 5.695, 11.803], [10.108, 2.031, 16.256], [7.949, 2.567, 19.548], [1.276, 9.841, 17.839], [1.071, 0.542, 15.797], [6.506, 0.341, 17.908], [0.846, 3.546, 16.254], [4.392, 2.578, 13.866], [7.508, 3.18, 14.538], [8.221, 4.159, 18.286], [2.996, 3.76, 14.388], [9.837, 0.47, 17.823], [1.267, 6.415, 14.988], [0.07, 8.143, 13.001], [2.182, 8.166, 17.619], [6.232, 6.397, 19.65], [5.539, 5.735, 14.918], [2.266, 9.008, 14.771]]}, "structure_after_r2SCAN": {"cell_angstrom": [10.5, 10.5, 29.0], "elements": "O Si O Si O O O O O O Si O Si O O O O Si O Si O O O Si O O Si O O O O Si Si Si O O Si O Si O O O O O O O Si Si Si O Si O Si Si O Si O O O O Si O Si Si O O O O O O Si O O Hf O O O O O O O Hf O O Hf O O Hf Hf Hf Hf O O O O O Hf O O O O O Hf O Hf Hf Hf O Hf O Hf Hf O O O Hf O Hf Hf O O O O Hf O O O O O O Hf O O Hf O O Hf O O Hf Hf O O O Al O O O O O Zr O Zr O O O Zr Zr Zr O O O O O Zr Al O", "tags": "10001100010110110101101110011001111100011100111000100111100001000000010011211212221112221112221121211221212112211211211221221222211222112112221111111111111111111111111", "positions_angstrom": [[2.515, 4.892, 11.313], [8.499, 0.38, 6.409], [6.005, 5.307, 8.001], [9.253, 5.872, 6.944], [7.002, 1.764, 12.145], [6.704, 3.549, 10.072], [2.183, 1.842, 8.19], [8.112, 10.235, 7.852], [0.698, 2.908, 6.27], [5.699, 9.487, 9.58], [9.8, 2.844, 7.117], [1.036, 3.835, 9.466], [1.014, 2.245, 9.236], [5.594, 0.103, 7.383], [4.833, 7.091, 14.064], [8.93, 2.85, 10.861], [1.512, 9.627, 7.858], [10.089, 8.904, 11.738], [10.091, 1.973, 8.453], [9.489, 6.717, 9.796], [4.332, 4.265, 9.61], [7.318, 10.379, 5.397], [7.098, 1.066, 9.607], [4.263, 7.084, 12.509], [9.158, 10.158, 12.179], [7.854, 5.862, 6.112], [1.434, 7.113, 6.095], [1.717, 0.683, 13.032], [3.142, 8.385, 9.717], [1.994, 0.681, 5.829], [9.397, 4.352, 7.483], [1.98, 0.188, 14.565], [1.914, 0.26, 11.448], [4.034, 4.429, 11.187], [0.995, 9.48, 11.135], [8.856, 1.584, 14.472], [5.011, 2.874, 6.194], [5.503, 6.865, 5.894], [4.252, 7.87, 5.902], [9.285, 8.128, 10.551], [8.104, 3.435, 16.18], [1.312, 1.498, 10.616], [9.069, 6.907, 8.208], [4.816, 9.271, 5.186], [0.555, 6.307, 10.019], [4.923, 8.293, 11.667], [9.028, 4.339, 11.561], [2.5, 8.381, 8.25], [2.096, 2.129, 6.585], [8.59, 2.023, 6.387], [4.35, 9.196, 10.466], [5.71, 4.23, 5.613], [5.738, 3.947, 8.878], [1.084, 4.914, 10.659], [8.214, 4.325, 12.949], [7.448, 2.226, 10.634], [0.098, 4.53, 11.889], [1.685, 7.072, 7.714], [0.053, 6.23, 5.976], [9.991, 10.393, 6.103], [1.025, 9.971, 6.328], [8.617, 5.535, 10.517], [6.66, 10.376, 8.565], [6.28, 5.552, 6.4], [3.852, 8.416, 7.369], [5.303, 1.534, 5.312], [3.381, 3.003, 6.16], [5.571, 2.79, 7.739], [1.128, 8.597, 5.5], [3.5, -0.025, 11.107], [5.718, 0.02, 5.76], [2.946, 6.941, 5.409], [2.884, 0.58, 17.784], [6.402, 8.354, 15.275], [6.06, 9.509, 21.846], [6.096, 1.49, 14.569], [6.808, 9.161, 13.577], [6.058, 4.263, 21.847], [7.854, 5.602, 19.939], [7.81, 3.936, 23.658], [7.81, 9.188, 23.659], [4.308, 5.377, 22.141], [5.642, 4.114, 14.227], [0.913, 0.397, 19.718], [9.624, 1.811, 19.59], [9.559, 9.511, 21.842], [0.816, 1.494, 23.606], [7.808, 10.626, 22.132], [2.724, 1.734, 19.553], [2.085, 4.832, 15.56], [4.143, 4.381, 18.002], [9.562, 1.536, 21.651], [4.31, 1.494, 23.605], [2.556, 4.264, 21.848], [9.903, 8.748, 18.593], [9.804, 3.154, 18.048], [4.31, 10.624, 22.133], [4.679, 9.14, 16.063], [0.807, 3.934, 23.666], [0.784, 2.938, 20.012], [7.791, 9.291, 16.287], [6.059, 6.787, 21.656], [2.558, 8.04, 23.237], [4.092, 5.523, 16.068], [2.558, 2.788, 23.233], [4.576, 0.805, 16.626], [9.559, 2.79, 23.234], [2.425, 3.22, 18.207], [8.028, 9.674, 18.182], [0.805, 9.188, 23.66], [0.809, 5.375, 22.14], [9.431, 6.966, 19.521], [6.805, 6.462, 15.611], [2.562, 1.541, 21.645], [7.925, 0.335, 19.97], [0.824, 4.468, 18.582], [4.305, 3.934, 23.661], [3.385, 7.569, 16.612], [7.74, 0.305, 13.308], [9.562, 4.26, 21.846], [7.802, 1.498, 23.603], [0.592, 5.792, 20.015], [0.815, 6.747, 23.609], [0.808, 10.627, 22.132], [7.493, 8.0, 19.107], [2.564, 6.79, 21.653], [2.558, 9.515, 21.851], [9.559, 6.786, 21.656], [7.811, 6.746, 23.611], [4.649, 7.396, 18.082], [6.05, 1.51, 19.607], [6.057, 1.537, 21.647], [4.31, 9.184, 23.659], [6.06, 8.038, 23.238], [2.296, 5.529, 17.56], [6.131, 5.052, 18.001], [9.559, 8.043, 23.235], [4.583, 2.773, 16.62], [4.329, 0.43, 20.072], [6.057, 2.789, 23.231], [7.811, 5.376, 22.138], [4.309, 6.744, 23.615], [3.397, 0.931, 14.9], [9.574, 5.707, 17.954], [1.525, 7.743, 13.723], [4.325, 3.014, 11.925], [2.691, 7.278, 12.552], [4.596, 2.809, 19.312], [4.37, 5.39, 19.925], [4.818, 5.675, 11.886], [9.875, 2.126, 16.155], [7.706, 2.822, 19.351], [0.97, 10.006, 17.833], [0.874, 0.599, 15.745], [6.219, 0.466, 17.864], [0.549, 3.67, 15.929], [4.323, 2.55, 13.831], [7.405, 3.162, 14.329], [8.004, 4.38, 18.054], [2.871, 3.761, 14.163], [9.558, 0.696, 17.735], [1.716, 6.674, 15.112], [-0.037, 8.0, 13.016], [1.933, 8.396, 17.581], [5.893, 6.592, 19.429], [5.428, 5.668, 14.946], [2.157, 9.108, 14.662]]}, "run_times": ["melt and quench of 2 cells with the learned potential PET-MAD, 64 runs (167 atoms): 2,811 to 7,148 s each on 4 vCPUs (AMD EPYC, Intel Xeon).", "r²SCAN relaxation, 128 runs (167 atoms): 130 to 963 s each on 16 vCPUs (AMD EPYC, Intel Xeon).", "HSE06 single point, 4 runs (167 atoms): 444 to 1,041 s each on 16 vCPUs (AMD EPYC, Intel Xeon)."]}